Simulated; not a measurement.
{"conductor": "TaN (WC type)", "boundary": "(50-52) twin boundary", "disorientation_deg": 39, "series": ["The resistance of grain boundaries in TaN (WC type): twins by 180° on planes through [1-210]", "The resistance of the (50-52) twin boundary in WC type conductors"], "method": "Landauer transmission at zero bias between two semi-infinite perfect crystals, from plane-wave PAW DFT in our DFT code, in r²SCAN, PBEsol and LAK (the meta-GGA of Lebeda, Aschebrock and Kümmel), all on one structure. The junction's potential comes from a slab of 286 atoms, with about 25 Å or more of each crystal, k-points that span 57 Å or more, Fermi–Dirac occupations at 300 K and no search for lower electronic states. Each crystal's potential comes from a bulk run of its own. The plane waves fade out smoothly around 510 eV in r²SCAN, 480 eV in PBEsol and 570 eV in LAK. The conductance per area, G, is averaged over the electrons' energies at 300 K, with the atoms at rest, and is summed over 619 inequivalent k-points in r²SCAN, which the program refined. With G₁ and G₂ the perfect crystals' ballistic conductances, the specific resistance is 1/G − (1/G₁ + 1/G₂)/2, a formula that takes the arriving electrons' directions to be randomised. 1 fΩ m² is 10⁻¹⁵ Ω m². In r²SCAN, PBEsol and LAK we left out the program's second self-consistent run, at 300 K and on refined k-points.", "structure_found_by": "The clean boundary is flat, ordered and at 0 K. 4,879 trials on interatomic potentials, ranked by the learned potential PET-MAD, proposed its forms, at the crystal's own composition. r²SCAN relaxed the best in a periodic bicrystal, whose boundaries are about 13 Å apart, and this is the lowest that ended soundly, or the simplest that ties with it. It was then set between two perfect crystals at r²SCAN's lattice, which were held at the offset of that bicrystal's grains, and r²SCAN relaxed the 19 Å between them again, in a slab with about 7 Å or more of each.", "tests": "On 15 ordered grain boundaries in 11 conductors, 25 Å of each crystal in the slab changed the resistance by at most 0.5%. Relaxing a region about 10 Å thicker around each of those boundaries changed its resistance by at most 2%. As a second code, SIESTA with TBtrans repeated 200 of our smaller ordered boundaries in PBEsol, on the same structures and by the same formula. Of those, 95 had a guest, and 183 were drawn at random. It gave no result on 2 more. Our DFT code's whole resistance differed from SIESTA's by a median 1.3%, and by at most 20%.", "lab_check": "We found no usable measurement of the resistance of a boundary or fault in such a compound. On elemental metals' clean boundaries this method missed its lab check, as in earlier studies, since real polycrystals resisted up to several times as much.", "doubts": ["Some of these results are doubtful; see the notes after them."], "results": {"r²SCAN": {"specific_resistance_fOhm_m2": 167, "conductance_per_fOhm_m2": 0.005093, "perfect_crystal's_ballistic_conductance_per_fOhm_m2": 0.0338, "percent_of_channels_reflected": 84.9, "program's_estimate_of_the_k_sum's_error_in_the_conductance_percent": 0.8}, "PBEsol": {"specific_resistance_fOhm_m2": 109, "conductance_per_fOhm_m2": 0.007595, "perfect_crystal's_ballistic_conductance_per_fOhm_m2": 0.0442, "percent_of_channels_reflected": 82.8, "program's_estimate_of_the_k_sum's_error_in_the_conductance_percent": 0.9}, "LAK": {"specific_resistance_fOhm_m2": 173, "conductance_per_fOhm_m2": 0.0048, "perfect_crystal's_ballistic_conductance_per_fOhm_m2": 0.0279, "percent_of_channels_reflected": 82.8, "program's_estimate_of_the_k_sum's_error_in_the_conductance_percent": 0.9}, "PBEsol+SOC": {"no_result": "It ran out of memory."}}, "range_across_methods_as_percent_of_their_mean": 42.5, "resistivity_that_one_such_boundary_across_a_line_every_10_nm_would_add_uOhm_cm": {"r²SCAN": 1670, "PBEsol": 1090, "LAK": 1730}, "copper_calculated_likewise": {"boundary": "Σ5 (210)[001] symmetric tilt boundary", "specific_resistance_fOhm_m2": {"r²SCAN": 0.142, "PBEsol": 0.14, "LAK": 0.146}, "this_boundary's_over_that": {"r²SCAN": 1200, "PBEsol": 780, "LAK": 1200}}, "the_boundary": {"about": "In r²SCAN, for the clean boundary in the periodic bicrystal. A bond joins unlike atoms within 2.78 Å. An atom is disturbed if its neighbours lie, as a root mean square, over a tenth of the shortest bond from their places in either grain.", "lattice_constants_A": [2.937, 2.937, 2.885], "energy_J_m2": 2.872, "excess_volume_A3_per_A2": 0.64, "repeat's_area_A2": 44.9, "the_boundary's_plane_is": "no mirror or glide plane", "disturbed_atoms_per_nm2": 51.2, "net_bonds_missing_per_nm2": 20.0, "shortest_distances_A": {"bicrystal": {"N–N": 2.65, "N–Ta": 2.01, "Ta–Ta": 2.67}, "bulk": {"N–N": 2.88, "N–Ta": 2.23, "Ta–Ta": 2.88}}}, "its_electrons": {"method": "r²SCAN", "percent_reflected_at_0.15_eV_below_the_Fermi_level_at_it_and_0.15_eV_above": [77, 85, 92], "least_and_most_Bader_charge_e": {"between_the_crystals": {"N": [-1.73, -1.64], "Ta": [1.03, 2.04]}, "in_the_lower_crystal": {"N": -1.66, "Ta": 1.66}}}, "structure": {"repeat_in_the_plane_A": [[2.9365, 0.0, 0.0], [0.0, 15.2942, 0.0]], "lower_crystal": {"fills_the_heights_below_A": 3.464, "vectors_A": [[-2.9365, 0.0, 0.0], [0.0, -15.2942, 0.0], [1.4683, 6.2868, 0.4797]], "atoms_A": [["Ta", 2.202, 1.624, 4.343], ["N", 2.202, 0.828, 6.422]]}, "atoms_between_A": [["N", 2.202, 8.991, 3.534], ["Ta", 0.734, 10.636, 3.858], ["N", 0.734, -0.013, 4.034], ["Ta", 2.202, 1.627, 4.356], ["N", 2.202, 6.26, 4.496], ["Ta", 0.734, 7.905, 4.804], ["N", 0.734, 12.57, 4.982], ["Ta", 2.202, 14.213, 5.318], ["N", 2.202, 3.539, 5.476], ["Ta", 0.734, 5.178, 5.782], ["N", 0.734, 9.846, 5.914], ["Ta", 2.202, 11.498, 6.257], ["N", 2.202, 0.831, 6.456], ["Ta", 0.734, 2.464, 6.776], ["N", 0.734, 7.103, 6.874], ["Ta", 2.202, 8.754, 7.166], ["N", 2.202, 13.411, 7.396], ["Ta", 0.734, 15.056, 7.755], ["N", 0.734, 4.373, 7.884], ["Ta", 2.202, 6.019, 8.164], ["N", 2.202, 10.717, 8.276], ["Ta", 0.734, 12.375, 8.694], ["N", 0.734, 1.671, 8.891], ["Ta", 2.202, 3.298, 9.204], ["N", 2.202, 7.979, 9.214], ["Ta", 0.734, 9.625, 9.507], ["N", 0.734, 14.285, 9.794], ["Ta", 2.202, 0.56, 10.198], ["N", 2.202, 5.222, 10.259], ["Ta", 0.734, 6.906, 10.509], ["N", 0.734, 11.537, 10.621], ["N", 2.202, 2.536, 11.328], ["N", 0.734, 8.907, 11.574], ["Ta", 0.734, 4.202, 11.622], ["Ta", 2.202, 10.556, 11.768], ["Ta", 0.734, 13.406, 11.788], ["N", 2.202, 15.123, 12.224], ["N", 0.734, 6.203, 12.503], ["Ta", 0.734, 1.433, 12.64], ["Ta", 2.202, 7.809, 12.788], ["N", 0.734, 13.322, 13.911], ["Ta", 2.202, 11.719, 14.173], ["Ta", 0.734, 5.467, 14.535], ["N", 2.202, 7.042, 14.651], ["N", 0.734, 0.825, 14.715], ["Ta", 2.202, 14.509, 14.962], ["N", 2.202, 9.903, 15.376], ["Ta", 0.734, 8.229, 15.583], ["N", 0.734, 3.656, 15.733], ["Ta", 2.202, 2.0, 15.852], ["N", 2.202, 12.615, 16.201], ["Ta", 0.734, 10.941, 16.55], ["N", 0.734, 6.288, 16.737], ["Ta", 2.202, 4.66, 16.979], ["N", 2.202, 0.048, 17.034], ["Ta", 0.734, 13.695, 17.421], ["N", 0.734, 9.018, 17.673], ["Ta", 2.202, 7.372, 17.981], ["N", 2.202, 2.732, 18.044], ["Ta", 0.734, 1.117, 18.333], ["N", 0.734, 11.769, 18.599], ["Ta", 2.202, 10.105, 18.931], ["N", 2.202, 5.445, 19.077], ["Ta", 0.734, 3.806, 19.369], ["N", 0.734, 14.489, 19.502], ["Ta", 2.202, 12.841, 19.845], ["N", 2.202, 8.173, 20.046], ["Ta", 0.734, 6.526, 20.356], ["N", 0.734, 1.886, 20.469], ["Ta", 2.202, 0.262, 20.785], ["N", 2.202, 10.912, 20.989], ["Ta", 0.734, 9.257, 21.309], ["N", 0.734, 4.602, 21.459], ["Ta", 2.202, 2.965, 21.768], ["N", 2.202, 13.632, 21.928], ["Ta", 0.734, 11.986, 22.252], ["N", 0.734, 7.33, 22.427], ["Ta", 2.202, 5.684, 22.742]], "upper_crystal": {"fills_the_heights_above_A": 22.815, "vectors_A": [[2.9365, 0.0, 0.0], [0.0, 15.2942, 0.0], [-1.4683, -6.2868, 0.4797]], "atoms_A": [["Ta", 0.734, 13.67, 17.459], ["N", 0.734, 14.466, 19.537]]}}, "notes_on_the_results": {"doubts": ["Few or none of the search's random starts led straight to this form, so a lower one may well exist.", "In r²SCAN, PBEsol and LAK: a crystal has few channels. "]}, "run_times": ["r²SCAN relaxation between two leads, in our DFT code (136 atoms): 33 s on one H100.", "r²SCAN transmission in our DFT code (286 atoms): 512 s on one H100.", "PBEsol transmission in our DFT code (286 atoms): 450 s on one H100.", "LAK transmission in our DFT code (286 atoms): 786 s on one H100.", "transmission in our DFT code, with no result as it ran out of memory, 2 runs: 42 to 55 s each on one H100.", "PBEsol+SOC transmission in our DFT code, in which at least one calculation stopped for want of memory, 2 runs: 4 to 6 s each on 32 vCPUs (Intel Xeon)."]}